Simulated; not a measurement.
{"formula": "Pb2Pa2O7", "space_group": "Cmmm", "property": "refractive index and optical absorption", "method": {"name": "r²SCAN by independent particles, moved to HSE06's gap, without excitons, local fields, phonons or spin–orbit coupling", "program": "dft", "known_error": "In our tests on 54 crystals with direct gaps over 1.2 eV, it missed the refractive index measured below the gap by 3% on average, while Abbe numbers were about a quarter too high, and absorption near the edge was often only half the measured."}, "notes": ["If p, d or f levels of Pb and Pa form a band edge, spin–orbit coupling mixes them, which can brighten a weak or forbidden transition, though not one that parity forbids, and can shrink the spread between polarisations. r²SCAN misplaces the f levels of Pa, so the transitions from or to them are unreliable.", "The onsets share the error of HSE06's gap. In our three tests on gaps that end in an empty f level, HSE06 without spin–orbit coupling lay 0 to 1.1 eV above the measured optical gap.", "Coordinates of k are in the reciprocal axes of the conventional cell.", "The remaining notes are on the crystal's structure and ground state.", "Few compounds of Pa have been made, so a missing competing phase is likelier than usual.", "Where empty 5f levels set the gap, that in r²SCAN can be far narrower than a hybrid functional's, and we haven't tested it against measurement."], "caution": "Some of these results are doubtful; see the notes after them.", "structure": {"cell": {"a": 7.245, "b": 8.267, "c": 5.686}, "sites": [["Pb", "4g", 0.2512, 0, 0], ["Pa", "4j", 0, 0.232, 0.5], ["O", "2c", 0.5, 0, 0.5], ["O", "4k", 0, 0, 0.2648], ["O", "8m", 0.25, 0.25, 0.2734]], "relaxed_in": "r²SCAN", "starting_structure": "a calculated one from the Alexandria database"}, "values": {"refractive_index_at_long_wavelengths": 2.28, "electronic_permittivity": 5.2, "refractive_index_at_589_nm": 2.36, "refractive_index_at_589_nm_by_polarisation": {"along a": 2.45, "along b": 2.3, "along c": 2.32}, "birefringence_at_long_wavelengths": 0.129, "birefringence_at_589_nm": 0.15, "abbe_number": 22, "onset_of_direct_absorption_at_1_per_μm_eV": 4.02, "onset_above_band_gap_eV": 0.82, "onset_of_direct_absorption_at_10_per_μm_eV": 4.46, "direct_absorption_at_589_nm_per_μm": 0, "efficiency_of_an_ideal_solar_cell_0.5_μm_thick_by_direct_absorption_percent": 0.1}, "ground_state": {"method": "r²SCAN", "program": "dft", "energy_above_hull_meV_per_atom": 25, "magnetic_order": "none"}, "notes_on_the_results": {"notes": ["Every transition is moved up by 1.13 eV, which makes the least direct gap 3.77 eV, as in HSE06. The band gap in HSE06 is 3.21 eV, and without phonons nothing is absorbed between the two.", "The transition across r²SCAN's least direct gap, at a point near k = (0.67, 0, 0.5), is forbidden or nearly so: its Kane energy 2|p|²/m is under 0.01 eV. The first transition at that point whose mean Kane energy is 1 eV or more lies 2.58 eV higher.", "Some polarisation reaches 1 per μm at 3.92 eV, and at 4.23 eV all of them do, a spread of 0.31 eV. By axis, it is first reached at 3.92 eV along a, 4.04 eV along b and 4.23 eV along c.", "Up to 11 eV, the mean ε₂, smoothed by 0.1 eV, has peaks of 6.6 at 6.4 eV and 6.9 at 8.0 eV.", "Spin–orbit coupling, which is left out, narrows the least direct gap by 0.13 eV, and may move the onsets by as much."]}, "run_times": {"this_property": ["HSE06 single point with band energies (11 atoms, 64 k-points, bands at 2 k-points): 35 s on 16 vCPUs (AMD EPYC).", "r²SCAN single point with independent-particle optics (11 atoms, 96 k-points, 48-point k-mesh for the optics, 108 bands, k·p interpolation between the k-points): 93 s on 4 vCPUs (Intel Xeon).", "r²SCAN single point with independent-particle optics (11 atoms, 96 k-points, 1 k-point for the optics, 43 empty bands): 22 s on 4 vCPUs (Intel Xeon).", "Together these used 17 vCPU-minutes."]}}